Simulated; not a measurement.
{"formula": "Pb7SeBr12", "space_group": "R-3", "property": "orbital make-up of the electronic states", "method": {"name": "r²SCAN+rVV10, with Löwdin's projections of the states", "program": "our DFT code", "known_error": "In our tests on 61 crystals, our DFT code and VASP agreed within 0.05 eV on a centre and 1 point on a share nine times in ten, but another choice of orbitals often changes a share by 10 to 60% of itself, and typically moves a centre by 0.1 eV, or by 0.3 for an early metal's d and 0.7 for a metal's p."}, "notes": ["Our DFT code projects the states on free atoms' orbitals, made orthogonal by Löwdin's method, and our own script averages over energy, so counts and shares are approximate.", "A shell's centre is the mean energy of the middle 80% of its filled states, over all its element's atoms, and its marks are the means around their 10% and 90% points. Its count includes its share of the bonds, so a formally empty shell has one too.", "Energies are from the valence-band top, and states are counted down to −17 eV. A shell may have gaps between its marks, so its centre is a mean and needn't be a level. Weight in a distant band can pull a mark far out, and the centre too.", "The shares of the highest filled and the lowest empty state are means over any states that are degenerate with them. Those within 0.3 eV can differ, since a flatter band nearby can outweigh that state.", "The rest of the states lies in shells that aren't named, such as most elements' outer s, or in no orbital, as between the atoms.", "These states are calculated without spin–orbit coupling, which would split Br 4p, Pb 6p and Se 4p.", "The remaining notes are on the crystal's structure and ground state.", "Without spin–orbit coupling, the gap in r²SCAN+rVV10 of a halide of Tl or Pb is typically about 10% too narrow.", "With spin–orbit coupling a gap in r²SCAN+rVV10 is usually too narrow, so it needn't be nearer the real one than the gap without."], "values": {"filled_shells": {"Pb 6s": {"electrons_per_atom": 2.0, "centre_eV": -6.73, "lower_mark_eV": -8.2, "upper_mark_eV": -0.8}, "Pb 6p": {"electrons_per_atom": 1.4, "centre_eV": null, "lower_mark_eV": null, "upper_mark_eV": -1.7}, "Se 4p": {"electrons_per_atom": 4.7, "centre_eV": -1.54, "lower_mark_eV": -4.8, "upper_mark_eV": -0.3}, "Br 4p": {"electrons_per_atom": 5.4, "centre_eV": -1.95, "lower_mark_eV": -3.5, "upper_mark_eV": -0.9}}, "shares_within_0.3_eV_of_the_valence_band_top_percent": {"Br 4p": 51, "Se 4p": 24, "Pb 6s": 21, "Pb 6p": 3, "the rest": 1}, "shares_within_0.3_eV_of_the_conduction_band_bottom_percent": {"Pb 6p": 76, "Br 4p": 8, "Pb 6s": 1, "the rest": 15}, "shares_of_the_highest_filled_state_percent": {"Br 4p": 47, "Se 4p": 27, "Pb 6s": 22, "Pb 6p": 2, "the rest": 1}, "shares_of_the_lowest_empty_state_percent": {"Pb 6p": 78, "Br 4p": 4, "Pb 6s": 1, "the rest": 17}}, "structure": {"cell": {"a": 15.43, "c": 10.648}, "sites": [["Pb", "3a", 0, 0, 0], ["Pb", "18f", 0.0489, 0.1813, 0.3311], ["Se", "3b", 0, 0, 0.5], ["Br", "18f", 0.0294, 0.5921, 0.1602], ["Br", "18f", 0.0463, 0.1776, 0.8328]], "relaxed_in": "r²SCAN+rVV10", "starting_structure": "a calculated one from the Alexandria database"}, "ground_state": {"method": "r²SCAN+rVV10", "program": "our DFT code", "energy_above_hull_meV_per_atom": 58, "magnetic_order": "none"}, "notes_on_the_results": {"notes": ["Part of Pb 6p lies far down, among the s bands, which pull its lower mark down to −13.9 eV, and can pull its centre too, which comes out at −3.97 eV, so neither is given as a value."]}, "run_times": {"this_property": ["Our DFT code, r²SCAN+rVV10 single point with density of states (20 atoms, 3×3×3 k-mesh, 7×7×7 k-mesh for the density of states): 77 s on 16 vCPUs (Intel Xeon)."]}}